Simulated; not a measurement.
{"formula": "Tl5Ag3(P2S6)2", "space_group": "C2/c", "property": "band gap", "method": {"name": "HSE06, without phonons or spin–orbit coupling, but for the values that name the coupling", "program": "dft", "known_error": "In our tests on 80 compounds of Cu or Ag, HSE06 missed the measured gap by 0.35 eV on average, and was usually too narrow."}, "notes": ["The change that spin–orbit coupling makes to the gap is from HSE06 made self-consistent with it.", "HSE06's band edges weren't searched for again with the coupling, so its gap with that may really be narrower.", "Coordinates of k are in the reciprocal axes of the conventional cell."], "caution": "The crystal's structure or ground state is in some doubt; see the notes after the results.", "structure": {"cell": {"a": 25.682, "b": 7.37, "c": 12.884, "beta": 109.79}, "sites": [["Tl", "4e", 0, 0.0029, 0.25], ["Tl", "8f", 0.1579, 0.1053, 0.6157], ["Tl", "8f", 0.1601, 0.3714, 0.2689], ["Ag", "4e", 0, 0.5199, 0.25], ["Ag", "8f", 0.117, 0.344, 0.9624], ["P", "8f", 0.015, 0.352, 0.5074], ["P", "8f", 0.2393, 0.1584, 0.9244], ["S", "8f", 0.0526, 0.1906, 0.0458], ["S", "8f", 0.063, 0.3176, 0.668], ["S", "8f", 0.0628, 0.3282, 0.4096], ["S", "8f", 0.1604, 0.0689, 0.8887], ["S", "8f", 0.2042, 0.4563, 0.5305], ["S", "8f", 0.2464, 0.3183, 0.8013]], "relaxed_in": "r²SCAN+rVV10", "starting_structure": "a calculated one from the Materials Project"}, "values": {"band_gap_eV": 2.56, "gap_type": "indirect", "valence_top_at": "zone-boundary point k = (0.5, 0.5, 0)", "conduction_bottom_at": "Γ", "least_direct_gap_eV": 2.6, "least_direct_gap_at": "Γ", "band_gap_with_spin_orbit_eV": 2.44, "least_direct_gap_with_spin_orbit_eV": 2.49}, "ground_state": {"method": "r²SCAN+rVV10", "program": "dft", "energy_above_hull_meV_per_atom": 0, "band_gap_eV": 1.93, "band_gap_with_spin_orbit_eV": 1.82, "magnetic_order": "none"}, "notes_on_the_results": {"notes": ["The remaining notes are on the crystal's structure and ground state.", "The ground state's band edges weren't searched for again with spin–orbit coupling, so its gap with that may be too wide."]}, "run_times": {"this_property": ["HSE06 single point with band energies, 2 runs (48 atoms, 6 k-points): 58 s (bands at 1 k-point) and 66 s (bands at 5 k-points) on 32 vCPUs (AMD EPYC).", "HSE06+SOC single point with band energies (48 atoms, 6 k-points, bands at 1 k-point): 3.8 min on 32 vCPUs (AMD EPYC).", "Together these used 3.1 vCPU-hours."]}}